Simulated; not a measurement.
{"formula": "UNb2O6", "space_group": "C2/m", "property": "orbital make-up of the electronic states", "method": {"name": "r²SCAN+U (U = 1 eV on uranium), with Löwdin's projections of the states", "program": "dft", "known_error": "We haven't tested it with a U on an f shell, and without a U another choice of orbitals often changes a share by 10 to 60% of itself, and typically moves a centre by 0.1 eV, or by 0.3 for an early metal's d and 0.7 for a metal's p."}, "notes": ["The DFT code projects the states on free atoms' orbitals, made orthogonal by Löwdin's method, and our own script averages over energy, so counts and shares are approximate.", "A shell's centre is the mean energy of the middle 80% of its filled states, over all its element's atoms, and its marks are the means around their 10% and 90% points. Its count includes its share of the bonds, so a formally empty shell has one too.", "What a shell has below the lowest energy that is counted, as in the 2s bands of N, O and F, is left out, so its count can be short.", "Energies are from the valence-band top, and states are counted down to −12 eV. A shell may have gaps between its marks, so its centre is a mean and needn't be a level. Weight in a distant band can pull a mark far out, and the centre too.", "The U lowers the filled states of the shell that it acts on and raises the empty ones, so these figures depend on its size.", "In reality the 5f states of U are much changed by spin–orbit coupling and by correlation, which are left out, so their figures are only a rough guide.", "The shares of the highest filled and the lowest empty state are means over any states that are degenerate with them. Those within 0.3 eV can differ, since a flatter band nearby can outweigh that state.", "The rest of the states lies in shells that aren't named, such as most elements' outer s, or in no orbital, as between the atoms. Most metals' empty p shells aren't projected on, so their neighbours' counts and shares take in part of that weight.", "The d shell of U is wide enough to take in part of the neighbours' states, so its weight in the filled states can be too high.", "The remaining notes are on the crystal's structure and ground state.", "The ground state's moments on uranium are the spins alone, without the orbital moments that spin–orbit coupling brings. The real moments on uranium, and their order, may be quite different, or they may vanish.", "In our tests on UO₂, CeO₂ and CeF₃, the gap in r²SCAN+U was about 1 to 3 eV too narrow (against the measured gaps in Chen and Kaltsoyannis, J. Phys. Chem. C 126, 11426, 2022; Lukens et al., Chemical Science, 2023; and Itoh et al., Journal of Luminescence, 2009).", "r²SCAN+U can choose the wrong magnetic order, or give one to a crystal that really has none."], "caution": "The crystal's structure or ground state is in some doubt; see the notes after the results.", "structure": {"cell": {"a": 5.279, "b": 8.89, "c": 5.081, "beta": 91.86}, "sites": [["U", "2a", 0, 0, 0], ["Nb", "4h", 0, 0.3503, 0.5], ["O", "4i", 0.3398, 0, 0.7523], ["O", "8j", 0.1873, 0.1753, 0.2822]], "relaxed_in": "r²SCAN+U (U = 1 eV on uranium)", "starting_structure": "a guess, made by putting other elements into another crystal's structure, and relaxing or resizing it with learned potentials"}, "values": {"filled_shells": {"U 6d": {"electrons_per_atom": 1.3, "centre_eV": -5.68, "lower_mark_eV": -6.9, "upper_mark_eV": -3.6}, "U 5f": {"electrons_per_atom": 2.7, "centre_eV": -1.43, "lower_mark_eV": -4.9, "upper_mark_eV": -0.4}, "Nb 4d": {"electrons_per_atom": 2.8, "centre_eV": -4.49, "lower_mark_eV": -6.8, "upper_mark_eV": -0.1}, "O 2p": {"electrons_per_atom": 4.8, "centre_eV": -4.78, "lower_mark_eV": -6.6, "upper_mark_eV": -3.3}}, "shares_within_0.3_eV_of_the_valence_band_top_percent": {"Nb 4d": 71, "O 2p": 15, "U 5f": 10, "U 6d": 2, "the rest": 2}, "shares_within_0.3_eV_of_the_conduction_band_bottom_percent": {"Nb 4d": 52, "U 5f": 24, "O 2p": 17, "U 6d": 3, "the rest": 4}, "shares_of_the_highest_filled_state_percent": {"Nb 4d": 65, "O 2p": 19, "U 5f": 11, "U 6d": 2, "the rest": 3}, "shares_of_the_lowest_empty_state_percent": {"Nb 4d": 54, "U 5f": 27, "O 2p": 14, "U 6d": 2, "the rest": 3}}, "ground_state": {"method": "r²SCAN+U", "program": "dft", "energy_above_hull_meV_per_atom": 43, "magnetic_order": "antiferromagnetic"}, "notes_on_the_results": {"notes": ["The remaining notes are on the crystal's structure and ground state.", "The crystal's relaxation began in space group P-31m with 9 atoms in the primitive cell, and didn't keep that symmetry.", "The electrons with a U may settle in several states, and this is the lowest that a search found in this cell. An order of f orbitals can distort a crystal far more here than it really does."]}, "run_times": {"this_property": ["r²SCAN+U single point with density of states (18 atoms, 96 k-points, 972-point k-mesh for the density of states, spin-polarised): 75 s on 16 vCPUs (AMD EPYC)."]}}